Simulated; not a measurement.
{"step": "Ni(iPr-dad)2* → Ni(CH3CH(CH3)NCHCHNC(CH3)CH3)(iPr-dad)* + H*", "covered_by": "Al*, 20 in the cell, or 12.2 a nm²", "abbreviations": {"iPr-dad": "1,4-diisopropyl-1,4-diazabutadiene, C8H16N2"}, "face": "NiAl(110)", "about": "Part of a network of reactions for the thermal atomic layer deposition of NiAl on itself. The slab was cut from the crystal at rev-vdW-DF2's lattice (a = 2.881 Å), and is 6.2 Å thick, with its lowest 50% of atoms held and Al and Ni outermost. In rev-vdW-DF2 it had the lowest surface energy of 8 endings of 5 low-index faces that aren't polar, each in its smallest cell, at chemical potentials midway between those of the film's equilibria with its two neighbouring solids. In rev-vdW-DF2's tests of this slab with Cl, CO and an adatom, a finer k-mesh than the energies' moved an energy of adsorption by up to 0.02 eV (1.2%), a wider cell (where the site was the same) by 0.01 eV (1.1%), and more held layers by 0.04 eV (2.9%), where the percentages are of those energies' mean size.", "method": "Plane-wave PAW DFT in our DFT code. rev-vdW-DF2 made the structures and vibrations, from starts that learned potentials proposed, and r²SCAN+rVV10, optB88-vdW and RPBE are single points on those structures. optB88-vdW is close kin to rev-vdW-DF2, so their agreement shows little. RPBE has no dispersion, so it binds large fragments too weakly, to the slab and to each other. A star marks what is adsorbed. Energies are electronic, with no zero-point energy unless they say so. PET-MAD ran with D3 dispersion. The slab is Al56Ni56, with its lowest 56 atoms held, in a cell of 1.64 nm² by 30 Å, with a dipole correction. Its k-mesh is 2×2 shifted for structures and 3×3 for energies, which are extrapolated from a Gaussian smearing of 0.2 eV. Each energy had a search for lower electronic states. rev-vdW-DF2's also tested for a magnet, and the other methods have spin only where it found one. In a bond or a structure the slab's atoms are marked (s) and the layer's (l), and z is from the slab's highest atom under the layer alone. Atoms count as bonded within 1.22 times the sum of their covalent radii plus 0.1 Å, and hollows of different stacking aren't told apart. Wavenumbers are with the slab held still, so by the reduced mass the stretch of a bond to one of its atoms is too low, by up to about half where that atom is much the lighter. The layer is held still too, so the stretch of a heavy atom's bond to one of its light atoms can be several times too low. The layer serves as the surface. Its atoms stay near their places in the lowest arrangement found in which all touch the slab, and none of the slab's moves by over about 1.8 Å. Each energy is taken against that layer alone. Whatever the equation names is added to the whole layer. Whether such a layer would form, or last at a process's temperature, isn't tested here. Each reactant and product is at its lowest found, in a cell of its own with the whole layer. But Ni(iPr-dad)2* was sought by landing the free molecule, so a lower form may lie behind a barrier. A path may pass through such a form, and the values still count from the given one.", "the_layer_alone_in_rev-vdW-DF2": {"copies_by_their_bonds": {"Al to 1 Al and 2 Ni": 10, "Al to 2 Al and 1 Ni": 6, "Al to 2 Al and 2 Ni": 4}, "contacts_of_bonding_length_between_copies": {"Al–Al": 47}}, "search": "The learned potential PET-MAD began 18 scans and 40 guesses with the bonds half made, and refined the lowest. DFT tried 3 of its lowest paths, and a lower one may exist. Moves between sites are taken to be faster than the step.", "known_errors": ["Against 15 barriers of small molecules on Ru, Rh, Ir and NiAl, derived from measurements (three are those of functionals that match molecular beams, one of them RPBE), the mean absolute error was 0.41 eV (46% of the mean size) in rev-vdW-DF2, 0.50 (55%) in r²SCAN+rVV10, 0.35 (39%) in optB88-vdW and 0.16 (18%) in RPBE. On average rev-vdW-DF2 put the 7 from the gas 0.56 eV (77%) too low, the 5 splittings on the surface 0.29 eV (31%) too low and the 3 recombinations 0.28 eV (22%) too high. In rev-vdW-DF2, 29 differences between them of over 0.2 eV (0.87 on average) were 58% off, and 86% had the right sign. So rev-vdW-DF2 missed our pass mark (0.2 eV and 25%, with differences under 50% off and 85% right in sign). RPBE met it. Trends between faces are barely tested. No measured case had a halogen, a precursor or a large ligand, or was on Mo or a silicide.", "In all 26 whole reactions that were checked against tabulated enthalpies (of metal halides, carbonyls and RuO₄), all four methods put the way from the gaseous precursor to the film too far uphill, by a mean 1.6 to 1.9 eV a molecule (47% to 57% of the mean size). Their spread doesn't show this error, and how it's shared among the steps is unknown.", "That check is of clean faces. Among spectators only two values were checked, water's binding among O on Ru and CO's barrier to burning among O on Rh (with 0.44 of a layer, against the measured 0.5), and the mean absolute error was 0.18 eV (20% of the mean size) in rev-vdW-DF2, 0.33 (37%) in r²SCAN+rVV10, 0.18 (21%) in optB88-vdW and 0.27 (30%) in RPBE. These are too few for a pass.", "A lower arrangement may exist. A fragment that is no step's reactant has seldom had such a start.", "Of 161 random states and tops on covered faces, a search twice as long from another seed found one lower by over 0.1 eV for 29 (18%), by 1.12 eV at most, and only a higher one for 25. It found one for 1 of the 2 that had none.", "In 14 random cases with no spin in the narrower cells, VASP's r²SCAN+rVV10 gave the saddles' heights over their two ends within 0.008 eV of this program's on average (1.0% of their mean size), and 0.04 eV at worst."], "outcome": "The top is a saddle that was converged on DFT's forces, with a negative curvature along its mode. DFT relaxations from its two sides gave the structures before and after it. Those could stop at 0.05 eV/Å, so either may be a shelf and no true minimum.", "top_above_the_reactants_eV": {"covered": {"rev-vdW-DF2": 0.68, "r²SCAN+rVV10": 0.35, "optB88-vdW": 0.64, "RPBE": 0.88, "range": "0.53 eV, 83% of their mean size (0.33 eV without RPBE)"}, "clean": {"rev-vdW-DF2": 0.88, "r²SCAN+rVV10": 0.95, "optB88-vdW": 0.98, "RPBE": 0.87}}, "top_above_the_free_molecule_eV": {"covered": {"rev-vdW-DF2": -0.51, "r²SCAN+rVV10": -0.89, "optB88-vdW": -0.74, "RPBE": 1.29, "range": "2.18 eV, 254% of their mean size (0.38 eV without RPBE)", "signs": "differ, but only by RPBE's"}, "clean": {"rev-vdW-DF2": -0.88, "r²SCAN+rVV10": -1.08, "optB88-vdW": -0.97, "RPBE": 1.69}}, "rise_of_the_top_from_the_clean_face_eV": {"rev-vdW-DF2": 0.37, "r²SCAN+rVV10": 0.19, "optB88-vdW": 0.24, "RPBE": -0.41, "range": "0.78 eV, 258% of their mean size (0.18 eV without RPBE)", "signs": "differ, but only by RPBE's"}, "rates": {"about": "By transition-state theory, at kT/h over the highest in free energy of the top and the two sides, with no tunnelling, diffusion or count of equivalent paths. Where two fragments meet, a constant is per site, and is to be multiplied by both coverages. The adsorbate's atoms vibrate harmonically on a rigid slab, with imaginary modes and those under 50 cm⁻¹ raised to that, which understates the entropy of what is loosely bound. They leave out the layer's own vibrations and the entropy of its arrangements. The products apart have no energy here, so no rise to them is counted.", "°C": [200, 300, 400], "forward": {"rev-vdW-DF2_zero_point_change_to_the_top_eV": -0.14, "rev-vdW-DF2_prefactor_over_the_top_at_300_°C_per_s": "1.8e+12", "log10_rate_constant_per_s": {"rev-vdW-DF2": [6.5, 7.6, 8.3], "r²SCAN+rVV10": [10.0, 10.4, 10.7], "optB88-vdW": [6.9, 7.9, 8.6], "RPBE": [4.4, 5.8, 6.8], "range": [5.6, 4.6, 3.9], "range_without_RPBE": [3.5, 2.8, 2.4]}}, "from_the_gas": {"about": "Of an ideal gas that is trapped at every collision, and then either leaves or takes this step, on 15 sites a nm².", "collisions_per_site_and_s_at_10_Pa": [4400.0, 4000.0, 3700.0], "log10_chance_per_collision": {"rev-vdW-DF2": [-0.2, -0.9, -1.6], "r²SCAN+rVV10": [0.0, 0.0, 0.0], "optB88-vdW": [0.0, 0.0, -0.2], "RPBE": [-19.0, -16.7, -15.0], "range": [19.0, 16.7, 15.0], "range_without_RPBE": [0.2, 0.9, 1.6]}}}, "in_rev-vdW-DF2": {"apart": {"Ni(iPr-dad)2*": "C to 1 Al"}, "along_the_path": {"before": {"eV_against_the_top_on_the_structures_mesh": -0.55, "parting_C44–H45_Å": 1.11, "bonded": "no bond to the slab"}, "top": {"eV_against_the_top_on_the_structures_mesh": 0.0, "parting_C44–H45_Å": 1.8, "bonded": "C to 1 Al; H to 1 Al"}, "after": {"eV_against_the_top_on_the_structures_mesh": -0.21, "parting_C44–H45_Å": 2.77, "bonded": "C to 1 Al; H to 2 Al"}}, "at_the_top": {"bonds_to_the_slab_Å": {"C41–Al(l)": [2.29], "H45–Al(l)": [1.62]}, "own_bonds_Å": {"C2–C6": 1.53, "C6–C8": 1.53, "Ni1–N12": 1.88, "C6–N12": 1.47, "N12–C13": 1.33, "C13–C15": 1.41, "Ni1–N17": 1.92, "C15–N17": 1.32, "N17–C18": 1.47, "C18–C20": 1.53, "C18–C24": 1.53, "C28–C32": 1.53, "C32–C34": 1.53, "Ni1–N38": 1.93, "C32–N38": 1.48, "N38–C39": 1.31, "C39–C41": 1.45, "Ni1–N43": 1.92, "C41–N43": 1.43, "N43–C44": 1.32, "C44–C46": 1.51, "C44–C50": 1.5}, "bader_charge_e": -0.81, "bader_charges_e": {"Ni1": 0.87, "C2": 0.02, "C6": 0.34, "C8": 0.01, "N12": -1.06, "C13": 0.47, "C15": 0.49, "N17": -1.06, "C18": 0.36, "C20": 0.02, "C24": 0.03, "C28": 0.02, "C32": 0.34, "C34": 0.01, "N38": -1.12, "C39": 0.55, "C41": -0.09, "N43": -1.11, "C44": 0.55, "C46": 0.0, "C50": 0.03}, "work_function_eV": {"the_layer_alone": 4.48, "with_it": 3.38}, "moment_of_the_cell_μB": 0.74, "wavenumbers_cm-1": "191i 31 31 40 44 50 54 59 64 77 85 91 99 105 116 138 152 158 175 188 202 223 225 230 240 244 250 252 253 265 276 282 292 307 315 321 349 375 396 398 403 422 449 457 486 504 513 553 559 569 589 602 611 663 689 754 790 808 820 840 850 855 861 898 899 902 914 921 924 926 936 942 960 1009 1012 1023 1053 1061 1092 1098 1101 1112 1116 1125 1134 1149 1152 1155 1225 1239 1264 1271 1285 1296 1300 1303 1324 1328 1339 1340 1342 1347 1358 1358 1361 1365 1379 1390 1412 1413 1423 1426 1427 1431 1434 1435 1438 1439 1444 1447 1450 1456 1459 1461 1466 1496 1536 1647 2864 2889 2898 2921 2926 2927 2932 2934 2939 2941 2944 2949 2960 2972 2991 2992 2997 3005 3006 3008 3011 3012 3012 3014 3016 3021 3025 3026 3047 3059 3079", "structure_Å": "Ni1 0.00 0.00 5.98; C2 -2.37 3.15 6.08; H3 -2.81 3.89 5.39; H4 -2.40 3.56 7.10; H5 -2.99 2.25 6.05; C6 -0.93 2.84 5.65; H7 -0.97 2.42 4.63; C8 -0.07 4.10 5.59; H9 -0.06 4.63 6.56; H10 -0.46 4.79 4.83; H11 0.97 3.85 5.32; N12 -0.31 1.79 6.47; C13 0.00 2.07 7.73; H14 -0.17 3.05 8.18; C15 0.61 1.01 8.44; H16 0.93 1.11 9.48; N17 0.74 -0.11 7.75; C18 1.29 -1.33 8.35; H19 1.83 -1.84 7.54; C20 2.26 -1.09 9.50; H21 3.05 -0.38 9.22; H22 2.74 -2.04 9.78; H23 1.75 -0.71 10.40; C24 0.13 -2.25 8.77; H25 0.53 -3.21 9.15; H26 -0.47 -1.78 9.56; H27 -0.52 -2.46 7.91; C28 -2.94 -0.41 7.36; H29 -2.64 -1.22 8.05; H30 -2.27 0.44 7.51; H31 -3.96 -0.10 7.62; C32 -2.91 -0.91 5.91; H33 -3.30 -0.11 5.26; C34 -3.80 -2.14 5.76; H35 -3.89 -2.48 4.72; H36 -3.43 -2.98 6.37; H37 -4.81 -1.89 6.11; N38 -1.50 -1.10 5.48; C39 -1.14 -2.16 4.80; H40 -1.85 -2.96 4.55; C41 0.23 -2.25 4.34; H42 0.62 -3.28 4.33; N43 1.04 -1.27 4.99; C44 2.36 -1.35 4.94; H45 2.64 -0.59 3.33; C46 3.06 -2.62 4.52; H47 4.13 -2.44 4.34; H48 2.64 -3.06 3.60; H49 2.97 -3.39 5.32; C50 3.19 -0.32 5.63; H51 3.50 -0.66 6.63; H52 4.12 -0.13 5.06; H53 2.64 0.63 5.74; Al(l) -0.07 -1.88 2.11; Al(l) 2.31 -0.33 1.76"}}, "notes": ["Ni(iPr-dad)2* is taken as it lands from the gas, with no full bond from its Ni to the slab. A form with one may be much lower, and may be the one in which it lands on another face.", "The top's structure and vibrations were found without spin. Its single point has spin, which lowers it by 0.05 eV in rev-vdW-DF2.", "In RPBE the reactant lies above the free molecule at this structure, so barriers and rates from that state mean little there."], "run_times": ["a search for a fragment's layers with the learned potential PET-MAD (146 atoms): 3,855 s on 16 vCPUs (AMD EPYC).", "anneals by molecular dynamics, and relaxations with a learned potential, and not DFT (132 atoms): 59 s on one shared H100.", "relaxations with a learned potential, and not DFT (132 atoms): 1 s on one shared H100.", "rev-vdW-DF2 relaxation of a slab in our DFT code, 4 runs (132 atoms): 71 to 96 s each on 16 vCPUs (AMD EPYC).", "rev-vdW-DF2 single point on a slab in our DFT code, with a search for lower electronic states, 3 runs (132 atoms): 63 to 718 s each on 16 vCPUs (AMD EPYC).", "a search for a fragment's poses with the learned potential PET-MAD (185 atoms): 3,830 s on 16 vCPUs (Intel Xeon).", "a search for a step's saddles with the learned potential PET-MAD (185 atoms): 4,658 s on 16 vCPUs (Intel Xeon).", "rev-vdW-DF2 search for a saddle and its ends in our DFT code, with the learned potential PET-MAD choosing the steps, 2 runs (185 atoms): 4,059 to 9,343 s each on 16 vCPUs (Intel Xeon).", "r²SCAN+rVV10 single point on a slab in our DFT code, with a search for lower electronic states (132 atoms): 333 s on 16 vCPUs (AMD EPYC).", "optB88-vdW single point on a slab in our DFT code, with a search for lower electronic states (132 atoms): 113 s on 16 vCPUs (AMD EPYC).", "RPBE single point on a slab in our DFT code, with a search for lower electronic states (132 atoms): 100 s on 16 vCPUs (AMD EPYC).", "a run of our DFT code that needed more memory (185 atoms): 628 s on 16 vCPUs (Intel Xeon).", "rev-vdW-DF2 single point on a slab in our DFT code, with a search for lower electronic states (185 atoms): 668 s on 32 vCPUs (AMD EPYC).", "r²SCAN+rVV10 single point on a slab in our DFT code, with a search for lower electronic states (185 atoms): 1,796 s on 32 vCPUs (Intel Xeon).", "optB88-vdW single point on a slab in our DFT code, with a search for lower electronic states (185 atoms): 405 s on 32 vCPUs (AMD EPYC).", "RPBE single point on a slab in our DFT code, with a search for lower electronic states (185 atoms): 830 s on 32 vCPUs (Intel Xeon).", "rev-vdW-DF2 force constants of an adsorbate by finite differences in our DFT code, 9 runs (185 atoms): 1,388 to 3,148 s each on 16 vCPUs (AMD EPYC, Intel Xeon)."]}